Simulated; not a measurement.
{"formula": "K3LiU2Te6", "space_group": "C2/m", "property": "orbital make-up of the electronic states", "method": {"name": "r²SCAN+rVV10, with Löwdin's projections of the states", "program": "our DFT code", "known_error": "In our tests on 61 crystals, our DFT code and VASP agreed within 0.05 eV on a centre and 1 point on a share nine times in ten, but another choice of orbitals often changes a share by 10 to 60% of itself, and typically moves a centre by 0.1 eV, or by 0.3 for an early metal's d and 0.7 for a metal's p."}, "notes": ["Our DFT code projects the states on free atoms' orbitals, made orthogonal by Löwdin's method, and our own script averages over energy, so counts and shares are approximate.", "A shell's centre is the mean energy of the middle 80% of its filled states, over all its element's atoms, and its marks are the means around their 10% and 90% points. Its count includes its share of the bonds, so a formally empty shell has one too.", "Energies are from the Fermi level, and states are counted down to −12 eV, or −17 for K 3p, U 6d, Te 5s and Te 5p. A shell may have gaps between its marks, so its centre is a mean and needn't be a level. Weight in a distant band can pull a mark far out, and the centre too.", "In reality the 5f states of U are much changed by spin–orbit coupling and by correlation, which are left out, so their figures are only a rough guide.", "Densities of states are of both spins, and are converged to about 5%, except beside narrow peaks and in dips. Those at the Fermi level are averaged over about 0.1 eV, so beside a steep edge they take in its tail.", "The empty d shell of K isn't projected on, though those of Ca, Sr and Ba are. So the other atoms' figures take in part of that weight, and can read up to about a fifth higher than they would beside one of those three.", "The rest of the states lies in shells that aren't named, such as most elements' outer s, or in no orbital, as between the atoms. Most metals' empty p shells aren't projected on, so their neighbours' counts and shares take in part of that weight.", "The d shell of U is wide enough to take in part of the neighbours' states, so its weight in the filled states and at the Fermi level can be too high.", "These states are calculated without spin–orbit coupling, which would split Te 5p.", "The remaining notes are on the crystal's structure and ground state.", "A partly filled 5f shell has several states in r²SCAN, and a calculation can end in one that is up to 0.1 eV per atom above the lowest, with another gap and another ranking of the magnetic orders. In our tests, r²SCAN's volumes for metals with moments on uranium ran from 4% too small to 7% too large.", "DFT can miss strong correlation in the 5f bands of uranium, so the real states at the Fermi level may be quite different.", "The ground state's two gaps alone don't show whether spin–orbit coupling has inverted the bands.", "r²SCAN+rVV10 can give a metal moments that are too large, or that the real one lacks, and can choose the wrong order."], "caution": "The crystal's structure or ground state is in some doubt; see the notes after the results.", "values": {"filled_shells": {"K 3p": {"electrons_per_atom": 6.0, "centre_eV": -14.29, "lower_mark_eV": -14.4, "upper_mark_eV": -14.2}, "U 6d": {"electrons_per_atom": 2.4, "centre_eV": null, "lower_mark_eV": null, "upper_mark_eV": -1.6}, "U 5f": {"electrons_per_atom": 2.9, "centre_eV": -0.87, "lower_mark_eV": -1.9, "upper_mark_eV": -0.3}, "Te 5s": {"electrons_per_atom": 1.7, "centre_eV": -10.53, "lower_mark_eV": -10.9, "upper_mark_eV": -10.0}, "Te 5p": {"electrons_per_atom": 4.7, "centre_eV": -2.11, "lower_mark_eV": -3.2, "upper_mark_eV": -1.2}}, "states_at_the_fermi_level_per_eV_per_atom": 0.21, "mean_states_per_eV_per_atom_in_ranges_from_the_fermi_level": {"−1.5 to 0 eV": 0.67, "−0.3 to 0 eV": 0.19, "0 to 0.3 eV": 0.22, "0 to 1.5 eV": 0.58}, "shares_at_the_fermi_level_percent": {"U 5f": 76, "Te 5p": 16, "U 6d": 5, "Te 5s": 1, "the rest": 2}, "states_at_the_fermi_level_per_eV_per_atom_of_its_element": {"U 6d": 0.061, "U 5f": 0.98, "Te 5s": 0.004, "Te 5p": 0.07}}, "structure": {"cell": {"a": 7.765, "b": 13.45, "c": 8.473, "beta": 107.71}, "sites": [["K", "2a", 0, 0, 0], ["K", "4g", 0, 0.3378, 0], ["Li", "2d", 0, 0.5, 0.5], ["U", "4h", 0, 0.1672, 0.5], ["Te", "4i", 0.2283, 0, 0.7084], ["Te", "8j", 0.2414, 0.3289, 0.7108]], "relaxed_in": "r²SCAN+rVV10", "starting_structure": "a calculated one from the Alexandria database"}, "ground_state": {"method": "r²SCAN+rVV10", "program": "our DFT code", "energy_above_hull_meV_per_atom": 8, "magnetic_order": "ferromagnetic", "kind_of_order_is_decided_in_this_method": false}, "notes_on_the_results": {"notes": ["Part of U 6d lies far down, among the s bands, which pull its lower mark down to −10.6 eV, and can pull its centre too, which comes out at −3.43 eV, so neither is given as a value.", "Within 1.5 eV of the Fermi level the density of states, per eV and atom and averaged over about 0.1 eV, is highest (1.82) at the upper end of that range. Within 1.5 eV of the Fermi level it is lowest (0.11) at −0.50 eV.", "The remaining notes are on the crystal's structure and ground state.", "The ground state's moments on uranium are the spins alone, without the orbital moments that spin–orbit coupling brings. The real moments on uranium, and their order, may be quite different, and in many such metals they vanish.", "The magnetic order is undecided, since the states that were compared may fill their orbitals differently.", "The gap depends on the magnetic order: on the k-points of the final runs in r²SCAN+rVV10, an order with opposed spins at +8.7 meV per U has a gap of about 0.4 eV, where the given order has none."]}, "run_times": {"this_property": ["Our DFT code, r²SCAN+rVV10 single point with density of states (12 atoms, 180 k-points, 800-point k-mesh for the density of states, spin-polarised): 4.9 min on 16 vCPUs (Intel Xeon)."]}}